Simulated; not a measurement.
{"formula": "KOH", "space_group": "P2_1/c", "property": "band gap", "method": {"name": "HSE06, without phonons or spin–orbit coupling, but for the values that name the coupling", "program": "dft"}, "notes": ["Coordinates of k are in the reciprocal axes of the conventional cell."], "structure": {"cell": {"a": 5.607, "b": 3.966, "c": 7.843, "beta": 110.81}, "sites": [["K", "4e", 0.2202, 0.2486, 0.4307], ["O", "4e", 0.2889, 0.7309, 0.1992], ["H", "4e", 0.4319, 0.6128, 0.733]], "relaxed_in": "r²SCAN", "starting_structure": "a measured one, of the deuterated compound, from the Crystallography Open Database"}, "values": {"band_gap_eV": 5.6, "gap_type": "indirect, but nearly direct", "valence_top_at": "zone-boundary point k = (0.5, 0, 0)", "conduction_bottom_at": "Γ", "least_direct_gap_eV": 5.62, "least_direct_gap_at": "Γ", "band_gap_with_spin_orbit_eV": 5.6}, "ground_state": {"method": "r²SCAN", "program": "dft", "energy_above_hull_meV_per_atom": 0, "band_gap_eV": 4.56, "magnetic_order": "none"}, "notes_on_the_results": {"notes": ["Spin–orbit coupling doesn't change the gap in r²SCAN on this structure, and so is taken not to change HSE06's."], "on_the_method": {"known_error": "In our tests on crystals other than halides to which it gave 4 to 6 eV, HSE06 missed 14 measured band gaps by 0.4 eV on average, nearly always too narrow, and 28 edges of absorption by as much, either way."}}, "run_times": {"this_property": ["HSE06 single point with band energies (12 atoms, 36 k-points, bands at 4 k-points): 11 s on 16 vCPUs (AMD EPYC).", "r²SCAN+SOC single point with band energies (12 atoms, 60 k-points, with a search for the band edges over many further k-points): 6 s on 16 vCPUs (AMD EPYC).", "Together these used 4.5 vCPU-minutes.", "Of these, the runs added for a study of the band edges with spin–orbit coupling (methods run: r²SCAN+SOC) used 96 vCPU-seconds.", "A calculation may also rest on runs that weren't added for it."]}}